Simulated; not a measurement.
{"formula": "FeV4O12", "space_group": "P1", "property": "Bader charges", "method": {"name": "r²SCAN+U (U = 2.5 eV on Fe and 1 eV on V), with Bader's analysis of the density", "program": "our DFT code", "known_error": "In our tests on over 100 crystals, our DFT code's and VASP's mean charges of an element differed by 0.01 e in the median, and by about 0.3 e at most, in perchlorates, where our DFT code's match a calculation with all the electrons."}, "notes": ["Sites are numbered by element in the order of the structure's list, and are given only where an element's atoms differ by 0.05 e or more.", "A Bader charge is not an oxidation state: in a salt it's usually smaller, and in an alloy it also counts how the atoms share the space.", "Our own script averages the atoms' charges, and gives any maximum of the density on a bond between two like atoms of a non-metal or metalloid to those atoms.", "The remaining notes are on the crystal's structure and ground state.", "In our tests on oxides, the gap in r²SCAN with a U missed measured ones by 0.5 eV on average, and was about as often too wide as too narrow.", "r²SCAN+U can choose the wrong magnetic order, or give one to a crystal that really has none."], "structure": {"cell": {"a": 5.928, "b": 6.534, "c": 6.576, "alpha": 78.13, "beta": 75.54, "gamma": 76.09}, "sites": [["Fe", "1a", 0, 0, 0], ["V", "1a", 0.0004, 0.5611, 0.8425], ["V", "1a", 0.4724, 0.2769, 0.2828], ["V", "1a", 0.4749, 0.774, 0.6828], ["V", "1a", 0.9473, 0.1603, 0.4636], ["O", "1a", 0.0251, 0.3038, 0.9478], ["O", "1a", 0.0264, 0.9817, 0.298], ["O", "1a", 0.1632, 0.316, 0.4137], ["O", "1a", 0.2757, 0.6103, 0.6787], ["O", "1a", 0.3385, 0.9061, 0.8857], ["O", "1a", 0.47, 0.4679, 0.0849], ["O", "1a", 0.4905, 0.9541, 0.4655], ["O", "1a", 0.6281, 0.0921, 0.1049], ["O", "1a", 0.6698, 0.3215, 0.4233], ["O", "1a", 0.7684, 0.633, 0.7003], ["O", "1a", 0.9203, 0.037, 0.714], ["O", "1a", 0.9436, 0.7039, 0.0376]], "relaxed_in": "r²SCAN+U (U = 2.5 eV on Fe and 1 eV on V)", "starting_structure": "a calculated one from the Materials Project"}, "values": {"mean_charges_e": {"Fe": 2.03, "V": 2.32, "O": -0.94}, "charges_of_unlike_sites_e": {"O1": -1.01, "O2": -0.97, "O3": -1.03, "O4": -1.03, "O5": -0.96, "O6": -0.7, "O7": -0.94, "O8": -0.64, "O9": -1.02, "O10": -1.04, "O11": -1.01, "O12": -0.94}, "mean_basin_volumes_Å3": {"Fe": 7.6, "V": 7.4, "O": 16.1}}, "ground_state": {"method": "r²SCAN+U", "program": "our DFT code", "energy_above_hull_meV_per_atom": 107, "magnetic_order": "antiferromagnetic", "kind_of_order_is_decided_in_this_method": false}, "notes_on_the_results": {"notes": ["The basins leave out 3% of the cell, where the density is under 0.001 electrons per bohr³.", "The remaining notes are on the crystal's structure and ground state.", "The crystal's relaxation began in space group C2 with 17 atoms in the primitive cell, and didn't keep that symmetry."]}, "run_times": {"this_property": ["Our DFT code, r²SCAN+U single point with Bader charges (34 atoms, 192 k-points, spin-polarised): 8.3 min on 16 vCPUs (AMD EPYC)."]}}